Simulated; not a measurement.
{"material": "Pm-3m TbHg(110) on P-6m2 NbN(10-10)", "family": "joints between two conductors", "design": {"substrate": "NbN P-6m2", "film": "TbHg", "fit": 1}, "method": "One abrupt interface between two stoichiometric slabs in vacuum, at 0 K, with the film strained to the substrate. Indices are on the axes of each space group's standard setting. Each crystal was relaxed beforehand in r²SCAN+rVV10 in VASP. The learned potential PET-MAD ranked its faces and endings, and with D3 chose the arrangement, and but for magnetic metals and some other magnets set the film's thinning and inner displacements and each slab's far face, which DFT holds as they are. r²SCAN+rVV10 in our DFT code (PAW, 480 eV, dipole correction) relaxed up to 6 Å on each side of the interface, and the same atoms of each slab alone, for up to three pairs of endings. The values are those of the pair with the highest work of separation less the cost of its two cuts, which is the potential's less what the bare slabs gain in DFT.", "check_against_measurements": {"summary": "The works were compared with published values for 30 pairs. The 6 pairs of solid elements, whose values rest on estimated surface energies, were 0.27 J/m² off (root mean square), but the 24 of a metal on a carbide, nitride or boride, mostly measured as liquid drops and then raised by 28% (the median by which the solid metals' calculated surface energies exceed their liquids' measured surface tensions), were 1.3 J/m² too high on average, and their differences hardly beat predicting none (1.15 against 1.26 J/m²). The work functions of 41 faces, nearly all of elements, were 0.31 eV off, and 0.11 eV too low on average. Works between other compounds, and the distance, are unchecked. About a fifth of the library was added after this comparison: most of its magnets, ordered alloys and semimetals, every crystal of over 24 atoms, and those with Pr, Nd or a noble gas.", "properties": {"work of separation": {"bar": "missed, with an error in a change of 1.18 J/m², against a bar of 0.45 and 1.44 for predicting no change", "least_change_taken_as_resolved": "1.45 J/m²"}, "contact potential": {"bar": "missed, with an error in a change of 0.41 eV, against a bar of 0.30 and 0.82 for predicting no change", "least_change_taken_as_resolved": "0.45 eV"}}}, "warnings": ["The 4f electrons of Tb are held in the core, as for a trivalent atom, by pslibrary's PAW files with an added f projector that was set by agreement with VASP.", "Nothing tests how far the two crystals would react in time, or whether this interface could be grown. Other faces, endings or oxygen contents can give very different values."], "caution": "Some of these results are doubtful; see the notes after them.", "substrate": {"formula": "NbN", "space_group": "P-6m2", "lattice_lengths_A": [2.948, 2.948, 2.873], "face": "(10-10)", "cells_in_the_ending": 1, "outer_planes_before_relaxing": "N, Nb at 0.9 Å, N at 2.6 Å", "on_the_relaxed_bare_face": "each element's outermost atom lies at a depth of 0.0 Å for N and 0.6 Å for Nb", "bare_work_function_eV": 5.6}, "film": {"formula": "TbHg", "space_group": "Pm-3m", "lattice_lengths_A": [3.695, 3.695, 3.695], "face": "(110)", "cells_in_the_ending": 1, "outer_planes_before_relaxing": "TbHg, TbHg at 2.6 Å", "on_the_relaxed_bare_face": "each element's outermost atom lies at a depth of 0.0 Å for Tb and 0.0 Å for Hg", "note": "The lattice lengths are the unstrained crystal's, and the bare levels the strained film's.", "bare_work_function_eV": 3.75}, "fit": "4 cells of TbHg(110) on 9 of NbN(10-10), with [1-1-2] along [1-210], in 76.2 Å² and 130 atoms; the film is strained by +1.0% and −2.3% in the plane and +0.8% along its normal", "values": {"work_of_separation_J_per_m2": 2.44, "shortest_distance_across_A": 2.24, "contact_potential_eV": -1.86}, "standard_errors": {}, "definitions": {"work_of_separation_J_per_m2": "The energy to part the interface into two relaxed slabs, with the film still strained.", "shortest_distance_across_A": "The shortest distance between an atom of the substrate and one of the film.", "contact_potential_eV": "The film's work function less the substrate's, on the bare faces that join."}, "search": ["the learned potential PET-MAD, with D3's dispersion, relaxed 32 placings, and has a work of separation of 2.57 J/m² for this one", "NbN ends, before relaxing and in one cell of its face, in N, Nb at 0.9 Å, N at 2.6 Å", "TbHg ends, before relaxing and in one cell of its face, in TbHg, TbHg at 2.6 Å", "the potential has no spin, and was given Y in place of Tb"], "other_endings": [], "bonding": "shortest distance across 2.24 Å (Tb–N, the film's atom first); contacts within 1.17 times their covalent radii and 0.7 Å of both atoms' shortest: Tb–N 7.9 per nm² at 2.24–2.61 Å, Hg–N 1.3 per nm² at 2.37 Å, Hg–Nb 2.6 per nm² at 3.45–3.46 Å", "structure": {"cell_A": [[0.0, 8.844, 0.0], [-8.618, -2.948, 0.0], [0.0, 0.0, 38.4]], "symbols": "Nb N Nb N Nb N Nb N Nb N Nb N Nb N Nb N Nb N Nb N Nb N Nb N Nb N Nb N Nb N Nb N Nb N Nb N Nb N Nb N Nb N Nb N Nb N Nb N Nb N Nb N Nb N Nb N Nb N Nb N Nb N Nb N Nb N Nb N Nb N Nb N Nb N Nb N Nb N Nb N Nb N Nb N Nb N Nb N Nb N Tb Hg Tb Hg Tb Hg Tb Hg Tb Hg Tb Hg Tb Hg Tb Hg Tb Hg Tb Hg Tb Hg Tb Hg Tb Hg Tb Hg Tb Hg Tb Hg Tb Hg Tb Hg Tb Hg Tb Hg", "substrate_atoms": 90, "positions_from_the_learned_potential_A": [[-5.75, 2.95, 7.35], [-4.31, 1.47, 8.2], [-5.75, 1.47, 9.88], [-4.31, -0.0, 10.74], [-5.75, 2.95, 12.45], [-4.31, 1.47, 13.3], [-5.74, 1.47, 15.0], [-4.3, 0.0, 15.85], [-5.75, 0.0, 17.54], [-4.32, 1.47, 18.29], [-5.75, 5.89, 7.35], [-4.31, 4.42, 8.2], [-5.75, 4.42, 9.88], [-4.31, 2.95, 10.74], [-5.75, 5.9, 12.45], [-4.31, 4.42, 13.3], [-5.74, 4.42, 15.01], [-4.32, 2.95, 15.85], [-5.76, 2.96, 17.6], [-4.24, 4.42, 18.37], [-5.75, -0.0, 7.35], [-4.31, 7.37, 8.2], [-5.75, -1.48, 9.88], [-4.31, 5.9, 10.74], [-5.75, -0.0, 12.45], [-4.31, -1.47, 13.3], [-5.74, -1.47, 15.01], [-4.32, 5.89, 15.85], [-5.73, 5.88, 17.6], [-4.33, -1.47, 18.28], [-2.87, 2.95, 7.35], [-1.44, 1.47, 8.2], [-2.87, 1.47, 9.88], [-1.44, -0.0, 10.74], [-2.87, 2.95, 12.45], [-1.44, 1.47, 13.3], [-2.87, 1.48, 15.0], [-1.45, -0.01, 15.84], [-2.87, -0.01, 17.6], [-1.44, 1.47, 18.23], [-2.87, 5.89, 7.35], [-1.44, 4.42, 8.2], [-2.87, 4.42, 9.88], [-1.44, 2.95, 10.74], [-2.87, 5.9, 12.45], [-1.44, 4.42, 13.3], [-2.87, 4.42, 15.0], [-1.43, 2.96, 15.84], [-2.88, 2.93, 17.55], [-1.48, 4.42, 18.33], [-2.87, -0.0, 7.35], [-1.44, 7.37, 8.2], [-2.87, 7.37, 9.88], [-1.44, 5.9, 10.74], [-2.87, -0.0, 12.45], [-1.44, 7.37, 13.3], [-2.87, 7.37, 15.01], [-1.44, 5.9, 15.85], [-2.88, 5.91, 17.56], [-1.4, 7.37, 18.32], [-0.0, 2.95, 7.35], [-7.18, -1.48, 8.2], [-0.0, 1.47, 9.88], [-7.18, 5.9, 10.74], [0.0, 2.95, 12.45], [-7.18, -1.47, 13.3], [-8.62, -1.48, 15.0], [-7.17, 5.89, 15.85], [-8.61, -2.93, 17.54], [-7.17, -1.47, 18.29], [-0.0, 5.89, 7.35], [-7.18, 1.47, 8.2], [-0.0, 4.42, 9.88], [-7.18, -0.0, 10.74], [0.0, 5.9, 12.45], [-7.18, 1.47, 13.3], [-8.62, 1.48, 15.01], [-7.19, -0.0, 15.85], [-0.01, 2.96, 17.6], [-7.17, 1.47, 18.29], [-0.0, 8.84, 7.35], [-7.18, 4.42, 8.2], [-0.0, 7.37, 9.88], [-7.18, 2.95, 10.74], [0.0, 8.84, 12.45], [-7.18, 4.42, 13.3], [-8.62, 4.42, 15.0], [-7.18, 2.95, 15.85], [-8.61, 2.93, 17.56], [-7.25, 4.43, 18.36], [-2.52, 4.42, 31.01], [-5.75, 4.43, 31.05], [-4.67, 5.9, 28.39], [-3.59, 2.95, 28.42], [-2.52, 4.43, 25.77], [-5.75, 4.43, 25.77], [-4.67, 5.89, 23.16], [-3.59, 2.95, 23.19], [-2.57, 4.43, 20.32], [-5.75, 4.43, 20.72], [-0.37, 7.37, 31.01], [-3.59, 7.37, 31.05], [-2.52, 0.0, 28.39], [-1.44, 5.9, 28.42], [-0.36, 7.37, 25.77], [-3.6, 7.37, 25.77], [-2.51, -0.01, 23.12], [-1.45, 5.9, 23.16], [-0.32, 7.37, 20.33], [-3.62, 7.4, 20.69], [-4.67, 1.48, 31.01], [-7.9, 1.48, 31.05], [-6.83, 2.95, 28.39], [-5.75, 0.01, 28.42], [-4.67, 1.48, 25.77], [-7.91, 1.48, 25.77], [-6.85, 2.96, 23.16], [-5.75, 0.01, 23.2], [-4.68, 1.48, 20.46], [-7.89, 1.46, 20.69], [-6.83, -1.47, 31.01], [-1.44, 1.48, 31.05], [-0.36, 2.95, 28.39], [-7.9, 5.9, 28.42], [-6.83, -1.47, 25.77], [-1.44, 1.48, 25.77], [-0.39, 2.96, 23.12], [-7.91, 5.91, 23.19], [-6.82, -1.47, 20.46], [-1.44, 1.48, 20.66]], "relaxed_positions_A": [[-5.75, 2.95, 7.35], [-4.31, 1.47, 8.2], [-5.75, 1.47, 9.88], [-4.31, -0.0, 10.74], [-5.75, 2.95, 12.45], [-4.31, 1.47, 13.3], [-5.75, 1.48, 15.0], [-4.3, -0.0, 15.86], [-5.75, 0.0, 17.55], [-4.32, 1.47, 18.27], [-5.75, 5.89, 7.35], [-4.31, 4.42, 8.2], [-5.75, 4.42, 9.88], [-4.31, 2.95, 10.74], [-5.75, 5.9, 12.45], [-4.31, 4.42, 13.3], [-5.75, 4.42, 15.01], [-4.32, 2.95, 15.86], [-5.75, 2.97, 17.59], [-4.23, 4.42, 18.33], [-5.75, -0.0, 7.35], [-4.31, 7.37, 8.2], [-5.75, -1.48, 9.88], [-4.31, 5.9, 10.74], [-5.75, 0.0, 12.45], [-4.31, -1.47, 13.3], [-5.74, -1.48, 15.0], [-4.32, 5.89, 15.86], [-5.74, 5.88, 17.59], [-4.33, -1.48, 18.25], [-2.87, 2.95, 7.35], [-1.44, 1.47, 8.2], [-2.87, 1.47, 9.88], [-1.44, -0.0, 10.74], [-2.87, 2.95, 12.45], [-1.44, 1.47, 13.3], [-2.87, 1.47, 15.0], [-1.44, -0.0, 15.84], [-2.87, -0.0, 17.58], [-1.44, 1.47, 18.18], [-2.87, 5.89, 7.35], [-1.44, 4.42, 8.2], [-2.87, 4.42, 9.88], [-1.44, 2.95, 10.74], [-2.87, 5.9, 12.45], [-1.44, 4.42, 13.3], [-2.87, 4.42, 14.99], [-1.43, 2.95, 15.84], [-2.87, 2.94, 17.53], [-1.48, 4.41, 18.28], [-2.87, -0.0, 7.35], [-1.44, 7.37, 8.2], [-2.87, 7.37, 9.88], [-1.44, 5.9, 10.74], [-2.87, 0.0, 12.45], [-1.44, 7.37, 13.3], [-2.87, 7.37, 15.0], [-1.44, 5.9, 15.84], [-2.88, 5.92, 17.54], [-1.39, 7.38, 18.28], [-0.0, 2.95, 7.35], [-7.18, -1.48, 8.2], [-0.0, 1.47, 9.88], [-7.18, 5.9, 10.74], [0.0, 2.95, 12.45], [-7.18, -1.47, 13.3], [-8.62, -1.47, 15.0], [-7.17, 5.89, 15.86], [-8.62, -2.94, 17.53], [-7.17, -1.47, 18.27], [-0.0, 5.89, 7.35], [-7.18, 1.47, 8.2], [-0.0, 4.42, 9.88], [-7.18, -0.0, 10.74], [0.0, 5.9, 12.45], [-7.18, 1.47, 13.3], [-8.62, 1.47, 15.0], [-7.19, 0.0, 15.86], [-0.0, 2.95, 17.58], [-7.16, 1.48, 18.25], [-0.0, 8.84, 7.35], [-7.18, 4.42, 8.2], [-0.0, 7.37, 9.88], [-7.18, 2.95, 10.74], [0.0, 8.84, 12.45], [-7.18, 4.42, 13.3], [-8.62, 4.42, 14.99], [-7.18, 2.95, 15.86], [-8.62, 2.93, 17.54], [-7.26, 4.43, 18.33], [-2.52, 4.42, 30.93], [-5.75, 4.42, 30.96], [-4.68, 5.9, 28.31], [-3.59, 2.95, 28.34], [-2.52, 4.43, 25.69], [-5.75, 4.43, 25.69], [-4.65, 5.91, 23.13], [-3.63, 2.96, 23.14], [-2.58, 4.44, 20.33], [-5.75, 4.43, 20.72], [-0.37, 7.37, 30.93], [-3.6, 7.37, 30.96], [-2.52, 0.0, 28.31], [-1.44, 5.9, 28.34], [-0.37, 7.37, 25.69], [-3.6, 7.37, 25.69], [-2.49, 0.0, 23.04], [-1.44, 5.9, 23.11], [-0.31, 7.36, 20.33], [-3.59, 7.4, 20.63], [-4.68, 1.47, 30.93], [-7.91, 1.48, 30.96], [-6.83, 2.95, 28.31], [-5.75, 0.01, 28.34], [-4.68, 1.48, 25.69], [-7.91, 1.48, 25.69], [-6.86, 2.94, 23.13], [-5.76, 0.0, 23.16], [-4.69, 1.48, 20.48], [-7.92, 1.44, 20.63], [-6.83, -1.47, 30.93], [-1.44, 1.48, 30.96], [-0.37, 2.95, 28.31], [-7.9, 5.9, 28.34], [-6.83, -1.47, 25.69], [-1.44, 1.48, 25.69], [-0.41, 2.95, 23.04], [-7.88, 5.89, 23.14], [-6.82, -1.48, 20.48], [-1.44, 1.48, 20.55]], "largest_force_eV_per_A": 0.019}, "notes_on_the_results": {"known_limit": "Where our DFT code holds a lanthanide's 4f shell in the core, it uses pslibrary's PAW files with an added f projector. That projector was set by agreement with VASP, so a repeat in VASP isn't wholly independent. "}, "run_times": ["structure search with the learned potential PET-MAD and D3 (130 atoms): 266 s on 16 vCPUs (AMD EPYC).", "r²SCAN+rVV10 relaxation of a slab in our DFT code, 3 runs (40 to 130 atoms): 62 to 320 s each on 16 vCPUs (AMD EPYC, Intel Xeon).", "r²SCAN+rVV10 single point of a slab in our DFT code, 3 runs (40 to 130 atoms): 41 to 545 s each on 16 vCPUs (Intel Xeon)."]}